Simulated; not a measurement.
{"material": "amorphous Ti₀.₅Zr₀.₅O₁.₄₅N₀.₃₆ on GaN", "family": "amorphous insulators on GaN and silicon carbide", "design": {"channel": "GaN", "host": "Zr", "guest": "Ti", "share": 0.5, "nitrogen": 0.2}, "what": "one periodic stack of amorphous Ti₀.₅Zr₀.₅O₁.₄₅N₀.₃₆ and GaN(0001), with two interfaces", "formula": "Ga120Ti20Zr20H18N136O65", "method": "Quenched from the melt with the learned potential PET-MAD, and partly relaxed in r²SCAN with the channel's inner planes held. The barriers use this stack's line-up, HSE06 edges for the channel, and dielectric-dependent PBE0 edges for the vibrating glass. The channel is two mirrored halves, whose backs are capped with hydrogen and face each other across a gap.", "check_against_measurements": {"summary": "Barriers for holes were compared with 18 photoemission values from three groups, mostly of simple oxides on GaN. A change of insulator within one group's values was 0.63 eV off, against 1.03 eV for predicting no change, but among the metal oxides alone it was hardly better than predicting no change. Barriers for electrons failed the same check (1.6 eV off, no better than no change), and oxynitrides, the interface's own dipole and the other properties are unchecked.", "properties": {"barrier for holes": {"bar": "missed, with an error in a change of 0.63 eV, where 0.5 was allowed and predicting no change gives 1.03", "least_change_taken_as_resolved": "0.65 eV"}}, "failed": {"barrier for electrons": "an error in a change of 1.63 eV, against a bar of 0.50 and 1.60 for predicting no change"}}, "known_limit": "Against 12 measured cases on GaN and SiC, ten of this method's conduction edges were within about 0.8 eV, as often high as low. MgO's was about 3 eV too low, and that of an oxide of Al and Ti 1.5 eV too high. So a change in the barrier for electrons between insulators was no better than predicting none.", "caveats": ["By our own rule, a cell is partly crystallised if its cations' strongest Bragg peak is over half a perfect crystal's. Glassy ones have 0.15 to 0.4 of it, and some lie between.", "The hybrid's gaps of these glasses can miss those of real films by about 2 eV either way. Silica's is 9.9 eV against a measured 8.9 (Afanas'ev and Stesmans, 2000), and MgO's barriers on GaN are 2.3 eV for holes and 0.1 for electrons, against a measured 1.2 and 2.8 (Supardan and colleagues, 2019)."], "against_photoemission": "This very pair wasn't compared. In the check's TiO₂ on GaN, the insulator's conduction edge over the channel's valence edge is 0.53 eV above one group's measured value, and the barrier for holes is 0.34 eV above one group's measured value. In the check's ZrO₂ on GaN, the insulator's conduction edge over the channel's valence edge is 0.32 eV below one group's measured value, and the barrier for holes is 0.75 eV above one group's measured value. Nitrogen moves the valence edge, and this design may miss by another amount.", "quench_ps": 13.8, "partly_crystallised": false, "strongest_bragg_peak_of_the_cations": 0.215, "barriers_ev": {"electrons": 0.932, "holes": -0.27}, "r2scan_gap_at_one_k_point_ev": 1.811, "largest_force_left_ev_angstrom": 0.366, "structure_from_learned_potential": {"lattice_angstrom": [[9.567, 5.524, 0.0], [-9.567, 5.524, 0.0], [0.0, 0.0, 46.326]], "sites_fractional": [["Ga", 0.9981, 0.4984, 0.6025], ["Ga", 0.1628, 0.8309, 0.6056], ["Ga", 0.9936, 0.9951, 0.605], ["Ga", 0.1666, 0.3294, 0.6046], ["Ga", 0.3312, 0.6636, 0.6072], ["Ga", 0.329, 0.1638, 0.6045], ["Ga", 0.4947, 0.4961, 0.6061], ["Ga", 0.662, 0.8312, 0.6057], ["Ga", 0.4967, 0.9958, 0.6064], ["Ga", 0.6643, 0.3303, 0.6034], ["Ga", 0.8298, 0.6662, 0.6037], ["Ga", 0.8276, 0.1616, 0.6058], ["N", 0.1674, 0.666, 0.5917], ["N", 0.3317, 0.9981, 0.5923], ["N", 0.1612, 0.1616, 0.5912], ["N", 0.3304, 0.4984, 0.5919], ["N", 0.4961, 0.8295, 0.592], ["N", 0.496, 0.3314, 0.5918], ["N", 0.6602, 0.663, 0.5923], ["N", 0.828, 0.9959, 0.5915], ["N", 0.6619, 0.1618, 0.5915], ["N", 0.8305, 0.4992, 0.5909], ["N", 0.9977, 0.8311, 0.5907], ["N", 0.9977, 0.3288, 0.5917], ["Ga", 0.1679, 0.6673, 0.5495], ["Ga", 0.3337, 0.9998, 0.5498], ["Ga", 0.1657, 0.1658, 0.5492], ["Ga", 0.3331, 0.5004, 0.5497], ["Ga", 0.4994, 0.8327, 0.5499], ["Ga", 0.4992, 0.3334, 0.5494], ["Ga", 0.6655, 0.6664, 0.5497], ["Ga", 0.8327, 0.9994, 0.5496], ["Ga", 0.666, 0.1653, 0.5495], ["Ga", 0.833, 0.5002, 0.5488], ["Ga", 0.0003, 0.8335, 0.5491], ["Ga", 0.9997, 0.3321, 0.5494], ["N", 0.0, 0.5, 0.5358], ["N", 0.1667, 0.8333, 0.5358], ["N", 0.0, 0.0, 0.5358], ["N", 0.1667, 0.3333, 0.5358], ["N", 0.3333, 0.6667, 0.5358], ["N", 0.3333, 0.1667, 0.5358], ["N", 0.5, 0.5, 0.5358], ["N", 0.6667, 0.8333, 0.5358], ["N", 0.5, 0.0, 0.5358], ["N", 0.6667, 0.3333, 0.5358], ["N", 0.8333, 0.6667, 0.5358], ["N", 0.8333, 0.1667, 0.5358], ["Ga", 0.0, 0.5, 0.4935], ["Ga", 0.1667, 0.8333, 0.4935], ["Ga", 0.0, 0.0, 0.4935], ["Ga", 0.1667, 0.3333, 0.4935], ["Ga", 0.3333, 0.6667, 0.4935], ["Ga", 0.3333, 0.1667, 0.4935], ["Ga", 0.5, 0.5, 0.4935], ["Ga", 0.6667, 0.8333, 0.4935], ["Ga", 0.5, 0.0, 0.4935], ["Ga", 0.6667, 0.3333, 0.4935], ["Ga", 0.8333, 0.6667, 0.4935], ["Ga", 0.8333, 0.1667, 0.4935], ["N", 0.1667, 0.6667, 0.4797], ["N", 0.3333, 1.0, 0.4797], ["N", 0.1667, 0.1667, 0.4797], ["N", 0.3333, 0.5, 0.4797], ["N", 0.5, 0.8333, 0.4797], ["N", 0.5, 0.3333, 0.4797], ["N", 0.6667, 0.6667, 0.4797], ["N", 0.8333, 1.0, 0.4797], ["N", 0.6667, 0.1667, 0.4797], ["N", 0.8333, 0.5, 0.4797], ["N", 0.0, 0.8333, 0.4797], ["N", 1.0, 0.3333, 0.4797], ["Ga", 0.1667, 0.6667, 0.4375], ["Ga", 0.3333, 1.0, 0.4375], ["Ga", 0.1667, 0.1667, 0.4375], ["Ga", 0.3333, 0.5, 0.4375], ["Ga", 0.5, 0.8333, 0.4375], ["Ga", 0.5, 0.3333, 0.4375], ["Ga", 0.6667, 0.6667, 0.4375], ["Ga", 0.8333, 1.0, 0.4375], ["Ga", 0.6667, 0.1667, 0.4375], ["Ga", 0.8333, 0.5, 0.4375], ["Ga", 0.0, 0.8333, 0.4375], ["Ga", 1.0, 0.3333, 0.4375], ["N", 0.0, 0.5, 0.4237], ["N", 0.1667, 0.8333, 0.4237], ["N", 0.0, 0.0, 0.4237], ["N", 0.1667, 0.3333, 0.4237], ["N", 0.3333, 0.6667, 0.4237], ["N", 0.3333, 0.1667, 0.4237], ["N", 0.5, 0.5, 0.4237], ["N", 0.6667, 0.8333, 0.4237], ["N", 0.5, 0.0, 0.4237], ["N", 0.6667, 0.3333, 0.4237], ["N", 0.8333, 0.6667, 0.4237], ["N", 0.8333, 0.1667, 0.4237], ["Ga", 0.0, 0.5, 0.3814], ["Ga", 0.1667, 0.8333, 0.3814], ["Ga", 0.0, 0.0, 0.3814], ["Ga", 0.1667, 0.3333, 0.3814], ["Ga", 0.3333, 0.6667, 0.3814], ["Ga", 0.3333, 0.1667, 0.3814], ["Ga", 0.5, 0.5, 0.3814], ["Ga", 0.6667, 0.8333, 0.3814], ["Ga", 0.5, 0.0, 0.3814], ["Ga", 0.6667, 0.3333, 0.3814], ["Ga", 0.8333, 0.6667, 0.3814], ["Ga", 0.8333, 0.1667, 0.3814], ["N", 0.1667, 0.6667, 0.3676], ["N", 0.3333, 1.0, 0.3676], ["N", 0.1667, 0.1667, 0.3676], ["N", 0.3333, 0.5, 0.3676], ["N", 0.5, 0.8333, 0.3676], ["N", 0.5, 0.3333, 0.3676], ["N", 0.6667, 0.6667, 0.3676], ["N", 0.8333, 1.0, 0.3676], ["N", 0.6667, 0.1667, 0.3676], ["N", 0.8333, 0.5, 0.3676], ["N", 0.0, 0.8333, 0.3676], ["N", 1.0, 0.3333, 0.3676], ["H", 0.3333, 1.0, 0.3456], ["H", 0.1667, 0.1667, 0.3456], ["H", 0.3333, 0.5, 0.3456], ["H", 0.5, 0.8333, 0.3456], ["H", 0.6667, 0.6667, 0.3456], ["H", 0.6667, 0.1667, 0.3456], ["H", 0.8333, 0.5, 0.3456], ["H", 0.0, 0.8333, 0.3456], ["H", 1.0, 0.3333, 0.3456], ["Ga", 0.0026, 0.5026, 0.9982], ["Ga", 0.1691, 0.8395, 0.0014], ["Ga", 0.004, 0.0037, 0.998], ["Ga", 0.1652, 0.337, 0.0], ["Ga", 0.3323, 0.669, 0.0006], ["Ga", 0.3392, 0.1768, 0.0001], ["Ga", 0.5, 0.5076, 0.0008], ["Ga", 0.6691, 0.8371, 0.0069], ["Ga", 0.502, 0.0061, 0.0006], ["Ga", 0.6681, 0.3383, 0.0007], ["Ga", 0.8367, 0.667, 0.9991], ["Ga", 0.8343, 0.1717, 0.998], ["N", 0.1658, 0.6696, 0.0136], ["N", 0.3363, 0.0076, 0.0141], ["N", 0.1685, 0.1707, 0.0132], ["N", 0.3317, 0.5031, 0.0144], ["N", 0.5012, 0.837, 0.014], ["N", 0.5034, 0.3413, 0.0141], ["N", 0.6719, 0.6712, 0.0141], ["N", 0.8375, 0.0052, 0.0125], ["N", 0.6693, 0.1716, 0.0143], ["N", 0.8367, 0.5015, 0.0135], ["N", 0.9991, 0.836, 0.0133], ["N", 0.9984, 0.3362, 0.014], ["Ga", 0.1655, 0.6661, 0.0559], ["Ga", 0.3339, 0.0014, 0.0562], ["Ga", 0.1671, 0.1674, 0.0556], ["Ga", 0.3325, 0.4998, 0.0563], ["Ga", 0.4985, 0.8337, 0.0569], ["Ga", 0.5005, 0.3337, 0.0563], ["Ga", 0.6677, 0.6655, 0.0568], ["Ga", 0.8364, 0.0032, 0.0562], ["Ga", 0.6678, 0.1678, 0.056], ["Ga", 0.8344, 0.4999, 0.0558], ["Ga", 0.9995, 0.8337, 0.0557], ["Ga", 0.9996, 0.3342, 0.0557], ["N", 0.0, 0.5, 0.0699], ["N", 0.1667, 0.8333, 0.0699], ["N", 0.0, 0.0, 0.0699], ["N", 0.1667, 0.3333, 0.0699], ["N", 0.3333, 0.6667, 0.0699], ["N", 0.3333, 0.1667, 0.0699], ["N", 0.5, 0.5, 0.0699], ["N", 0.6667, 0.8333, 0.0699], ["N", 0.5, 0.0, 0.0699], ["N", 0.6667, 0.3333, 0.0699], ["N", 0.8333, 0.6667, 0.0699], ["N", 0.8333, 0.1667, 0.0699], ["Ga", 0.0, 0.5, 0.1121], ["Ga", 0.1667, 0.8333, 0.1121], ["Ga", 0.0, 0.0, 0.1121], ["Ga", 0.1667, 0.3333, 0.1121], ["Ga", 0.3333, 0.6667, 0.1121], ["Ga", 0.3333, 0.1667, 0.1121], ["Ga", 0.5, 0.5, 0.1121], ["Ga", 0.6667, 0.8333, 0.1121], ["Ga", 0.5, 0.0, 0.1121], ["Ga", 0.6667, 0.3333, 0.1121], ["Ga", 0.8333, 0.6667, 0.1121], ["Ga", 0.8333, 0.1667, 0.1121], ["N", 0.1667, 0.6667, 0.1259], ["N", 0.3333, 1.0, 0.1259], ["N", 0.1667, 0.1667, 0.1259], ["N", 0.3333, 0.5, 0.1259], ["N", 0.5, 0.8333, 0.1259], ["N", 0.5, 0.3333, 0.1259], ["N", 0.6667, 0.6667, 0.1259], ["N", 0.8333, 1.0, 0.1259], ["N", 0.6667, 0.1667, 0.1259], ["N", 0.8333, 0.5, 0.1259], ["N", 0.0, 0.8333, 0.1259], ["N", 1.0, 0.3333, 0.1259], ["Ga", 0.1667, 0.6667, 0.1682], ["Ga", 0.3333, 1.0, 0.1682], ["Ga", 0.1667, 0.1667, 0.1682], ["Ga", 0.3333, 0.5, 0.1682], ["Ga", 0.5, 0.8333, 0.1682], ["Ga", 0.5, 0.3333, 0.1682], ["Ga", 0.6667, 0.6667, 0.1682], ["Ga", 0.8333, 1.0, 0.1682], ["Ga", 0.6667, 0.1667, 0.1682], ["Ga", 0.8333, 0.5, 0.1682], ["Ga", 0.0, 0.8333, 0.1682], ["Ga", 1.0, 0.3333, 0.1682], ["N", 0.0, 0.5, 0.182], ["N", 0.1667, 0.8333, 0.182], ["N", 0.0, 0.0, 0.182], ["N", 0.1667, 0.3333, 0.182], ["N", 0.3333, 0.6667, 0.182], ["N", 0.3333, 0.1667, 0.182], ["N", 0.5, 0.5, 0.182], ["N", 0.6667, 0.8333, 0.182], ["N", 0.5, 0.0, 0.182], ["N", 0.6667, 0.3333, 0.182], ["N", 0.8333, 0.6667, 0.182], ["N", 0.8333, 0.1667, 0.182], ["Ga", 0.0, 0.5, 0.2243], ["Ga", 0.1667, 0.8333, 0.2243], ["Ga", 0.0, 0.0, 0.2243], ["Ga", 0.1667, 0.3333, 0.2243], ["Ga", 0.3333, 0.6667, 0.2243], ["Ga", 0.3333, 0.1667, 0.2243], ["Ga", 0.5, 0.5, 0.2243], ["Ga", 0.6667, 0.8333, 0.2243], ["Ga", 0.5, 0.0, 0.2243], ["Ga", 0.6667, 0.3333, 0.2243], ["Ga", 0.8333, 0.6667, 0.2243], ["Ga", 0.8333, 0.1667, 0.2243], ["N", 0.1667, 0.6667, 0.2381], ["N", 0.3333, 1.0, 0.2381], ["N", 0.1667, 0.1667, 0.2381], ["N", 0.3333, 0.5, 0.2381], ["N", 0.5, 0.8333, 0.2381], ["N", 0.5, 0.3333, 0.2381], ["N", 0.6667, 0.6667, 0.2381], ["N", 0.8333, 1.0, 0.2381], ["N", 0.6667, 0.1667, 0.2381], ["N", 0.8333, 0.5, 0.2381], ["N", 0.0, 0.8333, 0.2381], ["N", 1.0, 0.3333, 0.2381], ["H", 0.3333, 1.0, 0.2601], ["H", 0.1667, 0.1667, 0.2601], ["H", 0.3333, 0.5, 0.2601], ["H", 0.5, 0.8333, 0.2601], ["H", 0.6667, 0.6667, 0.2601], ["H", 0.6667, 0.1667, 0.2601], ["H", 0.8333, 0.5, 0.2601], ["H", 0.0, 0.8333, 0.2601], ["H", 1.0, 0.3333, 0.2601], ["N", 0.1577, 0.8279, 0.6464], ["Zr", 0.4818, 0.6466, 0.6773], ["O", 0.5647, 0.1253, 0.9062], ["O", 0.0833, 0.3065, 0.9043], ["O", 0.3814, 0.8795, 0.8583], ["O", 0.3187, 0.3975, 0.8539], ["O", 0.41, 0.2829, 0.8098], ["O", 0.8376, 0.4767, 0.6913], ["O", 0.1006, 0.6865, 0.8039], ["O", 0.4977, 0.972, 0.6465], ["O", 0.0325, 0.1446, 0.7427], ["N", 0.3716, 0.9372, 0.8045], ["O", 0.2197, 0.3414, 0.7797], ["Ti", 0.6635, 0.1801, 0.943], ["O", 0.2959, 0.6633, 0.9079], ["Zr", 0.1935, 0.03, 0.9385], ["O", 0.8818, 0.8325, 0.8189], ["O", 0.9792, 0.9719, 0.6446], ["Ti", 0.3398, 0.4332, 0.8137], ["O", 0.1645, 0.0198, 0.7924], ["O", 0.921, 0.8595, 0.8908], ["Zr", 0.1819, 0.7093, 0.933], ["O", 0.527, 0.0348, 0.9617], ["O", 0.0305, 0.0066, 0.9587], ["Zr", 0.3879, 0.1214, 0.7837], ["Zr", 0.9599, 0.4979, 0.8332], ["Ti", 0.6621, 0.3306, 0.6798], ["O", 0.505, 0.5761, 0.8022], ["O", 0.9956, 0.4914, 0.6428], ["N", 0.7806, 0.0402, 0.8715], ["O", 0.9718, 0.825, 0.6896], ["Ti", 0.5491, 0.4764, 0.8799], ["Ti", 0.7546, 0.8747, 0.8917], ["O", 0.4613, 0.4846, 0.6464], ["Ti", 0.9935, 0.2656, 0.774], ["O", 0.661, 0.3315, 0.6427], ["O", 0.0748, 0.1327, 0.8463], ["Zr", 0.9811, 0.4728, 0.724], ["O", 0.349, 0.2054, 0.7434], ["Ti", 0.3319, 0.3235, 0.669], ["N", 0.5016, 0.5326, 0.9609], ["Zr", 0.391, 0.0721, 0.8783], ["O", 0.8146, 0.9617, 0.6939], ["Ti", 0.8209, 0.516, 0.9319], ["O", 0.6346, 0.5328, 0.8437], ["O", 0.1302, 0.6534, 0.6929], ["Zr", 0.2285, 0.3022, 0.7345], ["Ti", 0.2264, 0.8235, 0.8329], ["N", 0.6591, 0.4902, 0.912], ["Zr", 0.9378, 0.6672, 0.7745], ["O", 0.8605, 0.2735, 0.7483], ["Zr", 0.6096, 0.3419, 0.8283], ["O", 0.836, 0.6311, 0.9605], ["O", 0.0826, 0.6479, 0.7503], ["Zr", 0.6652, 0.727, 0.8258], ["O", 0.6338, 0.816, 0.9226], ["O", 0.9973, 0.3386, 0.6943], ["O", 0.6116, 0.8729, 0.8191], ["O", 0.9867, 0.6455, 0.9118], ["Ti", 0.9985, 0.3279, 0.6575], ["O", 0.4557, 0.0362, 0.7458], ["O", 0.0733, 0.6751, 0.8582], ["O", 0.8308, 0.6779, 0.6439], ["Zr", 0.313, 0.8183, 0.6738], ["Ti", 0.4944, 0.3961, 0.9396], ["O", 0.1963, 0.185, 0.694], ["Ti", 0.915, 0.137, 0.8414], ["N", 0.8288, 0.1668, 0.6467], ["O", 0.3542, 0.2014, 0.9589], ["O", 0.2995, 0.1687, 0.6443], ["N", 0.4886, 0.8257, 0.6981], ["O", 0.0179, 0.5095, 0.9561], ["Ti", 0.7851, 0.3546, 0.7766], ["N", 0.175, 0.9439, 0.8501], ["O", 0.3339, 0.6891, 0.9612], ["Zr", 0.8694, 0.9491, 0.7362], ["O", 0.1648, 0.3292, 0.6456], ["Ti", 0.0651, 0.9848, 0.8243], ["O", 0.6694, 0.6798, 0.6894], ["N", 0.813, 0.5033, 0.8043], ["N", 0.6096, 0.2312, 0.7898], ["O", 0.782, 0.4037, 0.8578], ["Zr", 0.1481, 0.9976, 0.6703], ["Ti", 0.235, 0.3077, 0.8883], ["Zr", 0.9811, 0.6506, 0.6669], ["O", 0.8228, 0.4909, 0.7479], ["O", 0.6627, 0.8333, 0.6469], ["O", 0.6588, 0.3394, 0.959], ["Ti", 0.0534, 0.8033, 0.8842], ["O", 0.8907, 0.7996, 0.7542], ["Ti", 0.5174, 0.9672, 0.8292], ["O", 0.6184, 0.1577, 0.6953], ["Zr", 0.5039, 0.8797, 0.7417], ["O", 0.8261, 0.3376, 0.9155], ["N", 0.8316, 0.186, 0.9572], ["Zr", 0.6697, 0.0158, 0.6717], ["Zr", 0.4442, 0.6477, 0.9301], ["O", 0.6336, 0.7275, 0.8694], ["O", 0.3494, 0.4571, 0.6991], ["O", 0.1913, 0.8612, 0.9619], ["Zr", 0.1967, 0.5827, 0.7786], ["O", 0.1355, 0.3416, 0.9612], ["N", 0.2166, 0.8962, 0.9065], ["Zr", 0.7436, 0.2203, 0.8775], ["O", 0.9368, 0.305, 0.8502], ["O", 0.252, 0.1524, 0.9006], ["Ti", 0.9976, 0.3291, 0.9389], ["O", 0.2541, 0.545, 0.8166], ["O", 0.3785, 0.7048, 0.759], ["Ti", 0.4286, 0.13, 0.7151], ["O", 0.4835, 0.2915, 0.87], ["N", 0.9832, 0.4038, 0.7941], ["O", 0.4883, 0.3045, 0.69], ["N", 0.5732, 0.1407, 0.8479], ["N", 0.4003, 0.4482, 0.9091], ["O", 0.9063, 0.1235, 0.8008], ["N", 0.3036, 0.9846, 0.6947], ["Ti", 0.8147, 0.8161, 0.6693], ["O", 0.699, 0.9325, 0.751], ["O", 0.1353, 0.4371, 0.7428], ["O", 0.3488, 0.6741, 0.6477]]}, "structure_after_r2scan": {"lattice_angstrom": [[9.567, 5.524, 0.0], [-9.567, 5.524, 0.0], [0.0, 0.0, 46.326]], "sites_fractional": [["Ga", 0.0006, 0.5006, 0.6041], ["Ga", 0.1641, 0.8322, 0.6065], ["Ga", 0.9953, 0.996, 0.605], ["Ga", 0.1685, 0.331, 0.6049], ["Ga", 0.3344, 0.6657, 0.6071], ["Ga", 0.3305, 0.165, 0.6051], ["Ga", 0.4968, 0.4972, 0.6064], ["Ga", 0.6644, 0.8323, 0.6057], ["Ga", 0.5005, 0.9982, 0.6063], ["Ga", 0.6662, 0.3319, 0.6038], ["Ga", 0.8334, 0.6665, 0.6053], ["Ga", 0.8305, 0.164, 0.6054], ["N", 0.1691, 0.6672, 0.5921], ["N", 0.334, 0.9996, 0.5926], ["N", 0.163, 0.1631, 0.5913], ["N", 0.3328, 0.4997, 0.592], ["N", 0.4989, 0.8313, 0.5918], ["N", 0.4976, 0.3324, 0.592], ["N", 0.6639, 0.664, 0.5927], ["N", 0.83, 0.9973, 0.5914], ["N", 0.6645, 0.1645, 0.5913], ["N", 0.8333, 0.5002, 0.5914], ["N", 0.9988, 0.8315, 0.5909], ["N", 0.0007, 0.3323, 0.5918], ["Ga", 0.1678, 0.6674, 0.55], ["Ga", 0.3336, 0.9998, 0.5501], ["Ga", 0.1659, 0.166, 0.5494], ["Ga", 0.3334, 0.5006, 0.5499], ["Ga", 0.4998, 0.833, 0.5499], ["Ga", 0.4993, 0.3334, 0.5497], ["Ga", 0.6662, 0.6664, 0.5501], ["Ga", 0.8329, 0.9995, 0.5496], ["Ga", 0.6661, 0.1657, 0.5495], ["Ga", 0.8336, 0.5006, 0.5494], ["Ga", 0.0002, 0.8332, 0.5495], ["Ga", 0.0002, 0.333, 0.5496], ["N", 0.0, 0.5, 0.5358], ["N", 0.1667, 0.8333, 0.5358], ["N", 0.0, 0.0, 0.5358], ["N", 0.1667, 0.3333, 0.5358], ["N", 0.3333, 0.6667, 0.5358], ["N", 0.3333, 0.1667, 0.5358], ["N", 0.5, 0.5, 0.5358], ["N", 0.6667, 0.8333, 0.5358], ["N", 0.5, 0.0, 0.5358], ["N", 0.6667, 0.3333, 0.5358], ["N", 0.8333, 0.6667, 0.5358], ["N", 0.8333, 0.1667, 0.5358], ["Ga", 0.0, 0.5, 0.4935], ["Ga", 0.1667, 0.8333, 0.4935], ["Ga", 0.0, 0.0, 0.4935], ["Ga", 0.1667, 0.3333, 0.4935], ["Ga", 0.3333, 0.6667, 0.4935], ["Ga", 0.3333, 0.1667, 0.4935], ["Ga", 0.5, 0.5, 0.4935], ["Ga", 0.6667, 0.8333, 0.4935], ["Ga", 0.5, 0.0, 0.4935], ["Ga", 0.6667, 0.3333, 0.4935], ["Ga", 0.8333, 0.6667, 0.4935], ["Ga", 0.8333, 0.1667, 0.4935], ["N", 0.1667, 0.6667, 0.4797], ["N", 0.3333, 1.0, 0.4797], ["N", 0.1667, 0.1667, 0.4797], ["N", 0.3333, 0.5, 0.4797], ["N", 0.5, 0.8333, 0.4797], ["N", 0.5, 0.3333, 0.4797], ["N", 0.6667, 0.6667, 0.4797], ["N", 0.8333, 1.0, 0.4797], ["N", 0.6667, 0.1667, 0.4797], ["N", 0.8333, 0.5, 0.4797], ["N", 0.0, 0.8333, 0.4797], ["N", 1.0, 0.3333, 0.4797], ["Ga", 0.1667, 0.6667, 0.4375], ["Ga", 0.3333, 1.0, 0.4375], ["Ga", 0.1667, 0.1667, 0.4375], ["Ga", 0.3333, 0.5, 0.4375], ["Ga", 0.5, 0.8333, 0.4375], ["Ga", 0.5, 0.3333, 0.4375], ["Ga", 0.6667, 0.6667, 0.4375], ["Ga", 0.8333, 1.0, 0.4375], ["Ga", 0.6667, 0.1667, 0.4375], ["Ga", 0.8333, 0.5, 0.4375], ["Ga", 0.0, 0.8333, 0.4375], ["Ga", 1.0, 0.3333, 0.4375], ["N", 0.0, 0.5, 0.4237], ["N", 0.1667, 0.8333, 0.4237], ["N", 0.0, 0.0, 0.4237], ["N", 0.1667, 0.3333, 0.4237], ["N", 0.3333, 0.6667, 0.4237], ["N", 0.3333, 0.1667, 0.4237], ["N", 0.5, 0.5, 0.4237], ["N", 0.6667, 0.8333, 0.4237], ["N", 0.5, 0.0, 0.4237], ["N", 0.6667, 0.3333, 0.4237], ["N", 0.8333, 0.6667, 0.4237], ["N", 0.8333, 0.1667, 0.4237], ["Ga", 0.0, 0.5, 0.3814], ["Ga", 0.1667, 0.8333, 0.3814], ["Ga", 0.0, 0.0, 0.3814], ["Ga", 0.1667, 0.3333, 0.3814], ["Ga", 0.3333, 0.6667, 0.3814], ["Ga", 0.3333, 0.1667, 0.3814], ["Ga", 0.5, 0.5, 0.3814], ["Ga", 0.6667, 0.8333, 0.3814], ["Ga", 0.5, 0.0, 0.3814], ["Ga", 0.6667, 0.3333, 0.3814], ["Ga", 0.8333, 0.6667, 0.3814], ["Ga", 0.8333, 0.1667, 0.3814], ["N", 0.1667, 0.6667, 0.3676], ["N", 0.3333, 1.0, 0.3676], ["N", 0.1667, 0.1667, 0.3676], ["N", 0.3333, 0.5, 0.3676], ["N", 0.5, 0.8333, 0.3676], ["N", 0.5, 0.3333, 0.3676], ["N", 0.6667, 0.6667, 0.3676], ["N", 0.8333, 1.0, 0.3676], ["N", 0.6667, 0.1667, 0.3676], ["N", 0.8333, 0.5, 0.3676], ["N", 0.0, 0.8333, 0.3676], ["N", 1.0, 0.3333, 0.3676], ["H", 0.3333, 1.0, 0.3456], ["H", 0.1667, 0.1667, 0.3456], ["H", 0.3333, 0.5, 0.3456], ["H", 0.5, 0.8333, 0.3456], ["H", 0.6667, 0.6667, 0.3456], ["H", 0.6667, 0.1667, 0.3456], ["H", 0.8333, 0.5, 0.3456], ["H", 0.0, 0.8333, 0.3456], ["H", 1.0, 0.3333, 0.3456], ["Ga", 0.001, 0.4988, 0.9985], ["Ga", 0.1682, 0.835, 0.0016], ["Ga", 0.0039, 0.0002, 0.9983], ["Ga", 0.1643, 0.334, 0.9984], ["Ga", 0.3311, 0.6661, 1.0], ["Ga", 0.3381, 0.1727, 0.0001], ["Ga", 0.4976, 0.5024, 0.9994], ["Ga", 0.668, 0.8339, 0.006], ["Ga", 0.5011, 0.0029, 0.0013], ["Ga", 0.6679, 0.3355, 0.0007], ["Ga", 0.8353, 0.6636, 0.9984], ["Ga", 0.8334, 0.1681, 0.9992], ["N", 0.165, 0.666, 0.0139], ["N", 0.335, 0.004, 0.0144], ["N", 0.1681, 0.1691, 0.0131], ["N", 0.3301, 0.4999, 0.0139], ["N", 0.5002, 0.8335, 0.014], ["N", 0.5028, 0.3382, 0.014], ["N", 0.6694, 0.6672, 0.0135], ["N", 0.8366, 0.0013, 0.013], ["N", 0.6688, 0.1692, 0.0148], ["N", 0.8363, 0.4992, 0.0138], ["N", 0.9982, 0.832, 0.0135], ["N", 0.9995, 0.3339, 0.014], ["Ga", 0.1656, 0.6657, 0.0558], ["Ga", 0.3335, 0.0011, 0.0562], ["Ga", 0.1671, 0.1677, 0.0553], ["Ga", 0.3321, 0.4992, 0.0556], ["Ga", 0.4985, 0.8331, 0.0567], ["Ga", 0.5004, 0.3337, 0.0559], ["Ga", 0.6673, 0.665, 0.0562], ["Ga", 0.8358, 0.0022, 0.0561], ["Ga", 0.6677, 0.1678, 0.0562], ["Ga", 0.8344, 0.4997, 0.0556], ["Ga", 0.9992, 0.833, 0.0555], ["Ga", 0.0004, 0.3342, 0.0556], ["N", 0.0, 0.5, 0.0699], ["N", 0.1667, 0.8333, 0.0699], ["N", 0.0, 0.0, 0.0699], ["N", 0.1667, 0.3333, 0.0699], ["N", 0.3333, 0.6667, 0.0699], ["N", 0.3333, 0.1667, 0.0699], ["N", 0.5, 0.5, 0.0699], ["N", 0.6667, 0.8333, 0.0699], ["N", 0.5, 0.0, 0.0699], ["N", 0.6667, 0.3333, 0.0699], ["N", 0.8333, 0.6667, 0.0699], ["N", 0.8333, 0.1667, 0.0699], ["Ga", 0.0, 0.5, 0.1121], ["Ga", 0.1667, 0.8333, 0.1121], ["Ga", 0.0, 0.0, 0.1121], ["Ga", 0.1667, 0.3333, 0.1121], ["Ga", 0.3333, 0.6667, 0.1121], ["Ga", 0.3333, 0.1667, 0.1121], ["Ga", 0.5, 0.5, 0.1121], ["Ga", 0.6667, 0.8333, 0.1121], ["Ga", 0.5, 0.0, 0.1121], ["Ga", 0.6667, 0.3333, 0.1121], ["Ga", 0.8333, 0.6667, 0.1121], ["Ga", 0.8333, 0.1667, 0.1121], ["N", 0.1667, 0.6667, 0.1259], ["N", 0.3333, 1.0, 0.1259], ["N", 0.1667, 0.1667, 0.1259], ["N", 0.3333, 0.5, 0.1259], ["N", 0.5, 0.8333, 0.1259], ["N", 0.5, 0.3333, 0.1259], ["N", 0.6667, 0.6667, 0.1259], ["N", 0.8333, 1.0, 0.1259], ["N", 0.6667, 0.1667, 0.1259], ["N", 0.8333, 0.5, 0.1259], ["N", 0.0, 0.8333, 0.1259], ["N", 1.0, 0.3333, 0.1259], ["Ga", 0.1667, 0.6667, 0.1682], ["Ga", 0.3333, 1.0, 0.1682], ["Ga", 0.1667, 0.1667, 0.1682], ["Ga", 0.3333, 0.5, 0.1682], ["Ga", 0.5, 0.8333, 0.1682], ["Ga", 0.5, 0.3333, 0.1682], ["Ga", 0.6667, 0.6667, 0.1682], ["Ga", 0.8333, 1.0, 0.1682], ["Ga", 0.6667, 0.1667, 0.1682], ["Ga", 0.8333, 0.5, 0.1682], ["Ga", 0.0, 0.8333, 0.1682], ["Ga", 1.0, 0.3333, 0.1682], ["N", 0.0, 0.5, 0.182], ["N", 0.1667, 0.8333, 0.182], ["N", 0.0, 0.0, 0.182], ["N", 0.1667, 0.3333, 0.182], ["N", 0.3333, 0.6667, 0.182], ["N", 0.3333, 0.1667, 0.182], ["N", 0.5, 0.5, 0.182], ["N", 0.6667, 0.8333, 0.182], ["N", 0.5, 0.0, 0.182], ["N", 0.6667, 0.3333, 0.182], ["N", 0.8333, 0.6667, 0.182], ["N", 0.8333, 0.1667, 0.182], ["Ga", 0.0, 0.5, 0.2243], ["Ga", 0.1667, 0.8333, 0.2243], ["Ga", 0.0, 0.0, 0.2243], ["Ga", 0.1667, 0.3333, 0.2243], ["Ga", 0.3333, 0.6667, 0.2243], ["Ga", 0.3333, 0.1667, 0.2243], ["Ga", 0.5, 0.5, 0.2243], ["Ga", 0.6667, 0.8333, 0.2243], ["Ga", 0.5, 0.0, 0.2243], ["Ga", 0.6667, 0.3333, 0.2243], ["Ga", 0.8333, 0.6667, 0.2243], ["Ga", 0.8333, 0.1667, 0.2243], ["N", 0.1667, 0.6667, 0.2381], ["N", 0.3333, 1.0, 0.2381], ["N", 0.1667, 0.1667, 0.2381], ["N", 0.3333, 0.5, 0.2381], ["N", 0.5, 0.8333, 0.2381], ["N", 0.5, 0.3333, 0.2381], ["N", 0.6667, 0.6667, 0.2381], ["N", 0.8333, 1.0, 0.2381], ["N", 0.6667, 0.1667, 0.2381], ["N", 0.8333, 0.5, 0.2381], ["N", 0.0, 0.8333, 0.2381], ["N", 1.0, 0.3333, 0.2381], ["H", 0.3333, 1.0, 0.2601], ["H", 0.1667, 0.1667, 0.2601], ["H", 0.3333, 0.5, 0.2601], ["H", 0.5, 0.8333, 0.2601], ["H", 0.6667, 0.6667, 0.2601], ["H", 0.6667, 0.1667, 0.2601], ["H", 0.8333, 0.5, 0.2601], ["H", 0.0, 0.8333, 0.2601], ["H", 1.0, 0.3333, 0.2601], ["N", 0.1593, 0.8293, 0.6471], ["Zr", 0.4851, 0.6481, 0.6775], ["O", 0.5557, 0.1192, 0.9079], ["O", 0.0823, 0.2693, 0.8949], ["O", 0.363, 0.872, 0.8541], ["O", 0.3438, 0.4178, 0.8511], ["O", 0.4164, 0.2764, 0.8067], ["O", 0.8452, 0.4659, 0.6935], ["O", 0.0698, 0.6581, 0.8002], ["O", 0.5109, 0.9798, 0.646], ["O", 0.0194, 0.1036, 0.7453], ["N", 0.3445, 0.9142, 0.8002], ["O", 0.207, 0.3033, 0.7816], ["Ti", 0.6565, 0.1719, 0.9432], ["O", 0.2723, 0.6334, 0.908], ["Zr", 0.1874, 0.0136, 0.939], ["O", 0.8715, 0.833, 0.8211], ["O", 0.98, 0.9697, 0.6445], ["Ti", 0.3475, 0.4318, 0.8113], ["O", 0.1548, 0.0139, 0.7933], ["O", 0.9165, 0.8494, 0.8937], ["Zr", 0.169, 0.6938, 0.9321], ["O", 0.527, 0.026, 0.9628], ["O", 0.0269, 0.9977, 0.9593], ["Zr", 0.3711, 0.1026, 0.7825], ["Zr", 0.9416, 0.4794, 0.8339], ["Ti", 0.6663, 0.3336, 0.6802], ["O", 0.513, 0.5763, 0.8003], ["O", 0.0006, 0.4921, 0.6445], ["N", 0.7979, 0.0432, 0.8795], ["O", 0.9736, 0.8283, 0.6916], ["Ti", 0.5471, 0.4752, 0.8778], ["Ti", 0.7513, 0.8611, 0.8949], ["O", 0.4657, 0.4842, 0.6466], ["Ti", 0.0027, 0.235, 0.783], ["O", 0.6652, 0.3348, 0.6431], ["O", 0.1276, 0.1453, 0.8532], ["Zr", 0.9337, 0.3888, 0.728], ["O", 0.3397, 0.1905, 0.7432], ["Ti", 0.3383, 0.3283, 0.6702], ["N", 0.4841, 0.5126, 0.9598], ["Zr", 0.3741, 0.0513, 0.8776], ["O", 0.8161, 0.9591, 0.6932], ["Ti", 0.8083, 0.5055, 0.9315], ["O", 0.6373, 0.5297, 0.8431], ["O", 0.1575, 0.6711, 0.6919], ["Zr", 0.2025, 0.2694, 0.7352], ["Ti", 0.2072, 0.8149, 0.8307], ["N", 0.6461, 0.4726, 0.9119], ["Zr", 0.894, 0.6056, 0.7714], ["O", 0.8459, 0.2138, 0.7547], ["Zr", 0.5948, 0.3211, 0.8298], ["O", 0.8275, 0.6243, 0.9602], ["O", 0.0319, 0.5841, 0.7461], ["Zr", 0.6597, 0.7295, 0.8262], ["O", 0.6255, 0.7979, 0.9248], ["O", 0.988, 0.3034, 0.6952], ["O", 0.5968, 0.872, 0.8191], ["O", 0.975, 0.6283, 0.9111], ["Ti", 0.0015, 0.3254, 0.6578], ["O", 0.4657, 0.0393, 0.7452], ["O", 0.0597, 0.6635, 0.856], ["O", 0.839, 0.6743, 0.6454], ["Zr", 0.3251, 0.8287, 0.6725], ["Ti", 0.4719, 0.3768, 0.9365], ["O", 0.1948, 0.1828, 0.694], ["Ti", 0.9668, 0.1652, 0.8608], ["N", 0.8359, 0.168, 0.646], ["O", 0.3489, 0.1863, 0.9596], ["O", 0.3012, 0.1688, 0.6446], ["N", 0.4994, 0.8323, 0.6975], ["O", 0.0082, 0.4956, 0.9571], ["Ti", 0.7639, 0.2942, 0.7813], ["N", 0.1584, 0.9319, 0.8502], ["O", 0.3269, 0.6792, 0.9608], ["Zr", 0.8578, 0.9104, 0.7343], ["O", 0.1667, 0.33, 0.6456], ["Ti", 0.0501, 0.9946, 0.8234], ["O", 0.6729, 0.6813, 0.6904], ["N", 0.784, 0.4567, 0.8043], ["N", 0.5916, 0.1668, 0.797], ["O", 0.7668, 0.3907, 0.8598], ["Zr", 0.1494, 0.9987, 0.6701], ["Ti", 0.2482, 0.283, 0.8821], ["Zr", 0.9943, 0.6506, 0.6719], ["O", 0.7727, 0.4067, 0.7494], ["O", 0.6686, 0.8319, 0.6466], ["O", 0.6616, 0.3307, 0.9599], ["Ti", 0.0446, 0.7925, 0.8831], ["O", 0.8632, 0.7521, 0.7539], ["Ti", 0.5081, 0.9749, 0.823], ["O", 0.633, 0.1649, 0.6953], ["Zr", 0.5038, 0.8739, 0.7417], ["O", 0.8234, 0.3253, 0.9162], ["N", 0.8303, 0.1816, 0.9587], ["Zr", 0.6804, 0.0181, 0.6723], ["Zr", 0.4311, 0.6299, 0.9294], ["O", 0.6325, 0.7256, 0.87], ["O", 0.351, 0.4586, 0.6979], ["O", 0.1858, 0.8489, 0.9622], ["Zr", 0.1783, 0.5738, 0.7759], ["O", 0.1286, 0.3319, 0.9594], ["N", 0.206, 0.8777, 0.9062], ["Zr", 0.7289, 0.2063, 0.8783], ["O", 0.9266, 0.3003, 0.8538], ["O", 0.2673, 0.1436, 0.9034], ["Ti", 0.9822, 0.3195, 0.9393], ["O", 0.2543, 0.5349, 0.8105], ["O", 0.3526, 0.6993, 0.7546], ["Ti", 0.4313, 0.131, 0.7152], ["O", 0.4628, 0.2832, 0.8689], ["N", 0.9688, 0.3684, 0.7975], ["O", 0.4921, 0.3066, 0.6911], ["N", 0.5568, 0.1248, 0.8514], ["N", 0.3937, 0.4395, 0.9072], ["O", 0.9605, 0.1169, 0.8153], ["N", 0.3085, 0.9894, 0.6942], ["Ti", 0.816, 0.8114, 0.6682], ["O", 0.6898, 0.895, 0.7506], ["O", 0.1187, 0.4021, 0.7455], ["O", 0.3571, 0.6781, 0.6472]]}, "definitions": "The barrier for holes is the channel's valence edge less the insulator's, and that for electrons is the insulator's conduction edge less the channel's. By our own rule, the glass's valence edge passes over one filled level for every 20 anions, which in oxides usually puts it 0.2 to 0.7 eV under the highest, and with nitrogen can put it further. Its conduction edge passes over up to as many empty levels that are spread over fewer than ten atoms.", "run_times": ["r²SCAN and HSE06 on the channel's crystal (4 atoms): 11 s on 16 vCPUs (Intel Xeon).", "melt, quench and vibrations of the glass with PET-MAD, 6 runs (107 atoms): 2,692 to 2,924 s each on 4 vCPUs (AMD EPYC).", "r²SCAN relaxation of the glass in the DFT code, 6 runs (107 atoms): 212 to 533 s each on 16 vCPUs (AMD EPYC, Intel Xeon).", "levels of the glass in the DFT code, once with HSE06 and twice with dielectric-dependent PBE0, 6 runs (107 atoms): 325 to 610 s each on 16 vCPUs (AMD EPYC, Intel Xeon).", "melt and quench of the insulator on the channel with PET-MAD, 10 runs (289 atoms): 1,182 to 1,718 s each on 16 vCPUs (AMD EPYC).", "r²SCAN relaxation of the stack in the DFT code, 10 runs (379 atoms): 376 to 1,100 s each on 16 vCPUs (AMD EPYC, Intel Xeon)."]}